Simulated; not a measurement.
{"formula": "Ba3Eu2Si2N6", "space_group": "C2/c", "property": "electric field gradients and quadrupole couplings", "method": {"name": "r²SCAN", "program": "dft", "known_error": "In our tests on 74 crystals, none a known magnet or with a U, 83 quadrupole couplings lay typically 10% from the measured ones, but small ones can be far off, and in four salts with nearly degenerate d orbitals Fe's Mössbauer splittings were mostly 1.6 to 3 times too large."}, "notes": ["The gradients are for atoms at rest. Vzz is the tensor's principal value of largest size. A coupling is the size of eQVzz/h, for the isotope's tabulated quadrupole moment Q (Stone, IAEA, INDC(NDS)-0833, 2021). A site's number counts its element's sites in the structure's order.", "Spin–orbit coupling is left out, which can move the gradients at and beside Eu. In our tests it moved some heavy elements' by next to nothing, and Bi's in Bi₂Se₃ by over half.", "We haven't compared a gradient at Eu with measurement, so the known error doesn't cover it.", "The gradients are those of the magnetic state, whose order, uneven filling of the orbitals or slight distortion can give a site a gradient or an asymmetry that the structure's symmetry forbids. Where it makes a site's atoms differ, the largest is given. An NQR line leaves out the hyperfine field of that order, which would split it.", "The remaining notes are on the crystal's structure and ground state.", "r²SCAN can make the volume of a compound of divalent Eu 5% too small.", "r²SCAN puts europium's filled 4f states too high, so the real gap may be much wider than r²SCAN's.", "r²SCAN can choose the wrong magnetic order, or give one to a crystal that really has none."], "caution": "Some of these results are doubtful; see the notes after them.", "structure": {"cell": {"a": 10.162, "b": 6.914, "c": 13.482, "beta": 101.71}, "sites": [["Ba", "4e", 0, 0.0962, 0.25], ["Ba", "8f", 0.0622, 0.2346, 0.9945], ["Eu", "8f", 0.1544, 0.4372, 0.7149], ["Si", "8f", 0.222, 0.3526, 0.4229], ["N", "8f", 0.0655, 0.4511, 0.3721], ["N", "8f", 0.1633, 0.0964, 0.654], ["N", "8f", 0.2135, 0.0939, 0.4454]], "relaxed_in": "r²SCAN", "starting_structure": "a guess, made by putting other elements into another crystal's structure, and relaxing or resizing it with learned potentials"}, "values": {"sites": {"Ba1": {"Vzz_1e21_V_per_m2": 9.26, "asymmetry": 0.56, "isotope": "137Ba", "quadrupole_coupling_size_MHz": 52.8, "highest_NQR_line_MHz": 27.8}, "Ba2": {"Vzz_1e21_V_per_m2": 12.1, "asymmetry": 0.84, "isotope": "137Ba", "quadrupole_coupling_size_MHz": 68.8, "highest_NQR_line_MHz": 38.3}, "Eu": {"Vzz_1e21_V_per_m2": 25.9, "asymmetry": 0.65, "isotope": "151Eu", "quadrupole_coupling_size_MHz": 566, "highest_NQR_line_MHz": 159}, "Si": {"Vzz_1e21_V_per_m2": 2.88, "asymmetry": 0.44}, "N1": {"Vzz_1e21_V_per_m2": -1.24, "asymmetry": 0.63, "Vzz_axis": "at 84° to its shortest bond (to Si)", "isotope": "14N", "quadrupole_coupling_size_MHz": 0.611, "highest_NQR_line_MHz": 0.554}, "N2": {"Vzz_1e21_V_per_m2": -1.38, "asymmetry": 0.94, "Vzz_axis": "at 76° to its shortest bond (to Si)", "isotope": "14N", "quadrupole_coupling_size_MHz": 0.68, "highest_NQR_line_MHz": 0.67}, "N3": {"Vzz_1e21_V_per_m2": 1.54, "asymmetry": 0.72, "Vzz_axis": "at 48° to its shortest bond (to Si)", "isotope": "14N", "quadrupole_coupling_size_MHz": 0.759, "highest_NQR_line_MHz": 0.707}}}, "ground_state": {"method": "r²SCAN", "program": "dft", "energy_above_hull_meV_per_atom": 16, "magnetic_order": "ferromagnetic"}, "notes_on_the_results": {"notes": ["By Löwdin's projections, N1's p orbital along the axis of Vzz holds 1.48 electrons, and the two across it 1.42 each on average; N2's p orbital along the axis of Vzz holds 1.47 electrons, and the two across it 1.42 each on average; N3's p orbital along the axis of Vzz holds 1.40 electrons, and the two across it 1.50 each on average. These counts move charge from anions to cations, so they compare only between sites with like neighbours, and to about 0.03 electron. In our tests an imbalance of under 0.2 electron followed the gradient poorly.", "Where the asymmetry is near 1, Vzz's sign and axis say little."]}, "run_times": {"this_property": ["r²SCAN single point with electric field gradients (26 atoms, 100 k-points, spin-polarised): 71 s on 16 vCPUs (Intel Xeon).", "r²SCAN single point (26 atoms, 100 k-points, spin-polarised): 1.7 min on 16 vCPUs (Intel Xeon).", "Together these used 46 vCPU-minutes."]}}